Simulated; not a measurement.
{"series": "exchange with a surface group, as the face changes (reaction: H₂O(g) + C₂H₅* → OH* + C₂H₆(g); crystal: GaN; cover of the other sites: none; other atom's group: H; at a surface Ga atom)", "what_changes": "the face", "about": "These values are gathered from the members' own records, and the series may have further members that aren't given here. A pair of members is compared in the methods that have both. The methods disagree on it if two put it in opposite orders, each by more than any stated margin, and it's otherwise too close to tell if one is within that margin. Signs are counted likewise. A percentage is null where the mean size is within the margin. Agreement between methods doesn't show that they're right.", "quantities": [{"quantity": "the reaction energy, in eV", "methods_and_checks": ["Plane-wave PAW DFT on slabs in the DFT code, with no zero-point terms. A learned potential proposed the structures, r²SCAN+rVV10 converged them, and any other method is a single point on those. This sort of step hasn't been checked against measurements. Where 17 of our saddles' energies from the gas were set against experiments, mostly for small molecules on silicon and metals, r²SCAN+rVV10 was off by 0.38 eV on average (70% of their mean size), and too low in 16. On the same structures the error was 0.30 eV (55%) in rev-vdW-DF2, 0.28 eV (51%) in RPBE. RPBE has no dispersion term, so can put a state that dispersion binds, as it does a large adsorbed molecule, far too high. The methods' agreement is therefore also counted without it."], "members": [{"member": "(10-10)", "r²SCAN+rVV10": -0.76, "HSE06-D3(BJ)": -0.64, "rev-vdW-DF2": -0.7, "RPBE": -0.96, "ωB97M-V": -0.68}, {"member": "(11-20)", "note": "Its own record lists a doubt. Its largest rise ends at a product far above its lowest. In its lowest product the fragment is on a neighbouring Ga atom, and the group's own site is bare, so the reaction energy includes any difference between those sites.", "r²SCAN+rVV10": -0.97, "HSE06-D3(BJ)": -0.85, "rev-vdW-DF2": -0.89, "RPBE": -1.06, "ωB97M-V": -0.89}], "agreement": {"margin": 0.03, "all methods but RPBE": {"on_each_member's_sign": {"agree": 2, "disagree": 0}, "on_each_pair's_order": {"agree": 1, "disagree": 0}}, "all methods": {"on_each_member's_sign": {"agree": 2, "disagree": 0}, "on_each_pair's_order": {"agree": 1, "disagree": 0}}, "HSE06-D3(BJ) against r²SCAN+rVV10": {"on_each_member's_sign": {"agree": 2, "disagree": 0}, "on_each_pair's_order": {"agree": 1, "disagree": 0}, "mean_difference": 0.12, "mean_absolute_difference_as_percent_of_the_mean_size": 13.9, "mean_absolute_difference_in_changes_between_members_as_percent_of_their_mean_size": 0.0}, "rev-vdW-DF2 against r²SCAN+rVV10": {"on_each_member's_sign": {"agree": 2, "disagree": 0}, "on_each_pair's_order": {"agree": 1, "disagree": 0}, "mean_difference": 0.07, "mean_absolute_difference_as_percent_of_the_mean_size": 8.1, "mean_absolute_difference_in_changes_between_members_as_percent_of_their_mean_size": 9.5}, "ωB97M-V against r²SCAN+rVV10": {"on_each_member's_sign": {"agree": 2, "disagree": 0}, "on_each_pair's_order": {"agree": 1, "disagree": 0}, "mean_difference": 0.08, "mean_absolute_difference_as_percent_of_the_mean_size": 9.2, "mean_absolute_difference_in_changes_between_members_as_percent_of_their_mean_size": 0.0}, "RPBE against r²SCAN+rVV10": {"on_each_member's_sign": {"agree": 2, "disagree": 0}, "on_each_pair's_order": {"agree": 1, "disagree": 0}, "mean_difference": -0.145, "mean_absolute_difference_as_percent_of_the_mean_size": 16.8, "mean_absolute_difference_in_changes_between_members_as_percent_of_their_mean_size": 52.4}}}]}